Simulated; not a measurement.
{"subject": "a clean grain boundary", "material": "W (bcc)", "boundary": "Σ41 (540)[001] symmetric tilt boundary", "method": "Plane-wave PAW DFT in our DFT code, at 0 K, without vibrations or spin–orbit coupling. The cell is a periodic bicrystal of 128 atoms, with two equivalent boundaries about 16 Å apart. r²SCAN relaxed its atoms (to 0.01 eV/Å, from a shaken start in place of the program's test for saddles) and its third vector, with the other two held at r²SCAN's bulk lattice. The boundary's energy is the bicrystal's excess over the perfect crystal, on the same k-points in the plane. The work of separation is the energy to part one boundary into two faces in the same repeat, so it has no plastic work and no larger reconstruction. The faces are as the cut leaves them, and may keep part of the boundary. r²SCAN relaxed the faces on a coarser mesh, and their energy is on the bicrystal's. The values in PBEsol and RPBE are single points on r²SCAN's structures, scaled evenly to each method's own bulk volume. The bicrystal's mesh has 56 k-points, a Gaussian smearing of 0.15 eV is extrapolated to none, and the smooth cutoff's middle is 450 eV in r²SCAN, 450 eV in PBEsol and 450 eV in RPBE. The search for lower electronic states was on for these energies.", "search": "Potentials only proposed the structures. 4,238 trials, many with annealing, varied the grains' slide and the boundary's number of atoms, in one coincidence cell alone. Most ran on the learned potential NEP89, and the learned potential PET-MAD ranked the best. The first two searches, which were independent, ended on the same energy. r²SCAN relaxed 4 candidates, and this is the lowest that ended soundly, or the simplest within 0.003 J/m² plus 0.7% of it. The cut is the weakest that the potential found among 95 flat and wavy ones.", "lab_check": "This sort missed its lab check, of clean boundaries in metals. The median of three of our higher-energy boundaries stood for a polycrystal. The energies were measured hot, and ours are at 0 K. Works of separation are unchecked.", "our_tests": "These are of samples from all our crystals. Of 62 boundaries searched again, about three times as long and from other seeds, 4 fell by 3 to 5% in energy and no other by over 1%. In 30, grains 1.7 times as thick changed the energy by 1.3% on average (at most 6.5%), and the excess volume by 0.03 Å (10% of its mean). Relaxing 13 again, with no symmetry and the program's own tolerances and test for saddles, left 12 within 0.5%, while one grain of the other transformed. On six, VASP's r²SCAN was within 3% of our DFT code's in the work of separation, and in the energy within 4%, or 0.003 J/m² for a twin of 0.02.", "geometry": {"relation": "The upper grain is the lower one turned by 180° about the boundary's normal.", "disorientation_deg": 12.7, "lower_grain's_directions": {"x": "[001]", "y": "[4-50]"}, "r²SCAN_lattice_constants_A": [3.169, 3.169, 3.169], "in_series": ["symmetric tilt about [001], at 77.3° (the tilt angle, which is 0° on (100))"]}, "boundary_energy_J_m2": {"r²SCAN": 1.947, "PBEsol": 1.854, "RPBE": 1.745}, "work_of_separation_J_m2": {"r²SCAN": 5.58, "PBEsol": 5.73, "RPBE": 4.85}, "agreement": "The methods agree on the sign of the boundary's energy, and span 10% of r²SCAN's value. The methods agree on the sign of the work of separation, and span 16% of r²SCAN's value.", "r²SCAN_plain_faces": {"about": "r²SCAN relaxed the perfect crystal's slab, 14 Å thick or more and in its smallest repeat, at the flat cut on this plane that the potential found weakest. Where the grains' planes differ, it's the mean of their two slabs. The work to those faces is the work of that cleaving less the boundary's energy.", "work_of_cleaving_the_perfect_crystal_J_m2": 7.5, "work_of_separation_to_those_faces_J_m2": 5.55}, "r²SCAN_form": {"about": "A bond joins atoms within 3.83 Å. An atom is disturbed if its nearest shells, of twelve or more atoms, lie, as a root mean square, over a tenth of the shortest bond from their places in either grain. A hole's radius is the distance from its middle to the nearest nucleus. Counts are for one boundary.", "excess_volume_A3_per_A2": 0.15, "repeat_in_coincidence_cells": 1, "repeat's_area_A2": 64.3, "the_boundary's_plane_is": "no mirror or glide plane", "disturbed_atoms_per_nm2": 26.4, "net_bonds_missing_per_nm2": 3.1, "bonds_cut_in_separation_per_nm2": 56.0, "shortest_distances_A": {"bicrystal": {"W–W": 2.48}, "bulk": {"W–W": 2.74}}, "roomiest_hole's_radius_A": {"bicrystal": 2.03, "bulk": 1.77}}, "r²SCAN_sites": {"about": "The 12 most disturbed of the boundary's unlike sites, and then the bulk's.", "columns": ["element", "height_over_the_boundary_A", "in_each_repeat", "bonds", "shortest_bond_A", "mean_bond_A", "voronoi_volume_A3", "bader_charge_e"], "rows": [["W", 0.0, 1, 14, 2.5, 2.98, 15.8, -0.06], ["W", 0.0, 1, 14, 2.72, 3.06, 18.3, 0.08], ["W", 1.06, 2, 13, 2.48, 2.9, 15.7, -0.06], ["W", 2.08, 2, 13, 2.5, 2.88, 15.5, -0.05], ["W", 1.37, 2, 15, 2.64, 3.09, 17.8, 0.07], ["W", 0.0, 1, 14, 2.72, 2.98, 16.7, -0.04], ["W", 2.6, 2, 14, 2.64, 3.0, 17.2, 0.04], ["W", 0.0, 1, 14, 2.64, 2.9, 15.6, 0.0], ["W", 3.14, 2, 13, 2.54, 2.89, 15.7, -0.04], ["W", 0.0, 1, 14, 2.69, 2.94, 16.0, 0.01], ["W", 1.17, 2, 14, 2.64, 2.97, 16.4, -0.03], ["W", 1.11, 2, 14, 2.63, 2.92, 15.8, 0.0], ["W", "bulk", null, 14, 2.74, 2.93, 15.9, 0.0]]}, "r²SCAN_other_forms": [{"repeat_in_coincidence_cells": 1, "boundary_energy_J_m2": 2.005, "excess_volume_A3_per_A2": 0.16}, {"repeat_in_coincidence_cells": 1, "boundary_energy_J_m2": 2.161, "excess_volume_A3_per_A2": 0.17}], "r²SCAN_structure": {"about": "The relaxed bicrystal, in Cartesian Å. One boundary lies at z = 15.99, and the other at about 0.", "cell": [[3.169, 0.0, 0.0], [0.0, 20.291, 0.0], [0.0, 0.0, 31.983]], "atoms": ["W 0.00 5.26 0.00", "W 1.58 7.51 0.00", "W 0.00 9.73 0.00", "W 1.58 11.95 0.00", "W 0.00 14.16 0.00", "W 2.24 16.51 1.06", "W 0.70 18.76 1.11", "W 2.26 0.69 1.17", "W 0.57 2.87 1.37", "W 1.78 5.17 2.08", "W 0.13 7.42 2.20", "W 1.72 9.65 2.27", "W 0.17 11.87 2.36", "W 1.86 14.05 2.60", "W 0.49 16.31 3.14", "W 2.13 18.59 3.33", "W 0.52 0.50 3.49", "W 2.03 2.68 3.75", "W 0.30 4.93 4.17", "W 1.81 7.20 4.39", "W 0.22 9.44 4.53", "W 1.84 11.64 4.68", "W 0.32 13.83 4.92", "W 1.99 16.07 5.28", "W 0.46 18.32 5.53", "W 2.04 0.26 5.76", "W 0.41 2.46 6.01", "W 1.93 4.70 6.34", "W 0.29 6.95 6.58", "W 1.85 9.17 6.78", "W 0.28 11.38 6.96", "W 1.90 13.59 7.18", "W 0.37 15.83 7.47", "W 2.00 18.07 7.74", "W 0.44 0.00 8.00", "W 2.00 2.22 8.25", "W 0.37 4.46 8.53", "W 1.90 6.70 8.81", "W 0.28 8.91 9.03", "W 1.85 11.12 9.21", "W 0.29 13.34 9.41", "W 1.93 15.60 9.66", "W 0.41 17.83 9.98", "W 2.04 20.03 10.23", "W 0.46 1.97 10.46", "W 1.99 4.23 10.71", "W 0.32 6.46 11.07", "W 1.84 8.65 11.31", "W 0.22 10.85 11.47", "W 1.81 13.09 11.60", "W 0.30 15.36 11.82", "W 2.03 17.61 12.24", "W 0.52 19.79 12.50", "W 2.13 1.71 12.66", "W 0.49 3.98 12.85", "W 1.86 6.24 13.39", "W 0.17 8.42 13.64", "W 1.72 10.64 13.73", "W 0.13 12.87 13.79", "W 1.78 15.12 13.91", "W 0.57 17.42 14.62", "W 2.26 19.60 14.82", "W 0.70 1.53 14.88", "W 2.24 3.78 14.94", "W 0.00 15.03 15.99", "W 1.58 12.78 15.99", "W 0.00 10.56 15.99", "W 1.58 8.34 15.99", "W 0.00 6.13 15.99", "W 0.93 3.78 17.05", "W 2.47 1.53 17.11", "W 0.91 19.60 17.16", "W 2.60 17.42 17.36", "W 1.39 15.12 18.08", "W 3.04 12.87 18.19", "W 1.45 10.64 18.26", "W 3.00 8.42 18.35", "W 1.31 6.24 18.59", "W 2.67 3.98 19.14", "W 1.04 1.71 19.32", "W 2.65 19.79 19.48", "W 1.14 17.61 19.74", "W 2.87 15.36 20.16", "W 1.36 13.09 20.38", "W 2.95 10.85 20.52", "W 1.33 8.65 20.67", "W 2.85 6.46 20.91", "W 1.17 4.23 21.27", "W 2.71 1.97 21.52", "W 1.13 20.03 21.75", "W 2.76 17.83 22.00", "W 1.24 15.60 22.33", "W 2.88 13.34 22.57", "W 1.32 11.12 22.77", "W 2.89 8.91 22.95", "W 1.27 6.70 23.17", "W 2.80 4.46 23.46", "W 1.16 2.22 23.73", "W 2.73 0.00 23.99", "W 1.16 18.07 24.24", "W 2.80 15.83 24.52", "W 1.27 13.59 24.80", "W 2.89 11.38 25.02", "W 1.32 9.17 25.20", "W 2.88 6.95 25.40", "W 1.24 4.70 25.65", "W 2.76 2.46 25.97", "W 1.13 0.26 26.22", "W 2.71 18.32 26.45", "W 1.17 16.07 26.71", "W 2.85 13.83 27.06", "W 1.33 11.64 27.30", "W 2.95 9.44 27.46", "W 1.36 7.20 27.60", "W 2.87 4.93 27.81", "W 1.14 2.68 28.23", "W 2.65 0.50 28.49", "W 1.04 18.59 28.65", "W 2.67 16.31 28.84", "W 1.31 14.05 29.38", "W 3.00 11.87 29.63", "W 1.45 9.65 29.72", "W 3.04 7.42 29.79", "W 1.39 5.17 29.90", "W 2.60 2.87 30.61", "W 0.91 0.69 30.81", "W 2.47 18.76 30.87", "W 0.93 16.51 30.93"]}, "run_times": ["search for the boundary's low forms, on the learned potential NEP89 (in LAMMPS) and the learned potential PET-MAD, 2 runs: 456 to 1,130 s each on 16 vCPUs (AMD EPYC, Intel Xeon).", "r²SCAN relaxation of the bulk, in our DFT code (1 atoms): 18 s on 16 vCPUs (AMD EPYC).", "r²SCAN relaxation of one form of the boundary, with single points of it and of the perfect crystal, in our DFT code, 3 runs (128 atoms): 1,601 to 2,524 s each on 16 vCPUs (Intel Xeon, Intel Xeon 6975P-C, Intel Xeon Platinum 8259CL).", "r²SCAN relaxation of one form of the boundary, with single points of it and of the perfect crystal, in our DFT code (130 atoms): 1,386 s on 32 vCPUs (Intel Xeon).", "r²SCAN single points of the bicrystal and the perfect crystal, in our DFT code (128 atoms): 3,014 s on 32 vCPUs (AMD EPYC 9755).", "search for the weakest cut, on the learned potential PET-MAD (128 atoms): 94 s on 16 vCPUs (AMD EPYC).", "r²SCAN relaxation and single point of the cleaved cell, in our DFT code (128 atoms): 1,174 s on 32 vCPUs (AMD EPYC).", "PBEsol relaxation of the bulk, in our DFT code (1 atoms): 13 s on 16 vCPUs (AMD EPYC).", "PBEsol single points of the bicrystal and the perfect crystal, in our DFT code (128 atoms): 3,092 s on 16 vCPUs (Intel Xeon 6975P-C).", "PBEsol single point of the cleaved cell, in our DFT code (128 atoms): 39 s on one H100.", "RPBE relaxation of the bulk, in our DFT code (1 atoms): 14 s on 16 vCPUs (AMD EPYC).", "RPBE single points of the bicrystal and the perfect crystal, in our DFT code (128 atoms): 3,307 s on 16 vCPUs (AMD EPYC 9755).", "RPBE single point of the cleaved cell, in our DFT code (128 atoms): 40 s on one H100.", "r²SCAN single points of the bicrystal and the perfect crystal, in our DFT code, 2 runs (128 atoms): 67 to 92 s each on one H100.", "search for the perfect crystal's weakest flat cut, on the learned potential PET-MAD (57 atoms): 29 s on 8 vCPUs (AMD EPYC).", "r²SCAN relaxation and single point of the cleaved cell, in our DFT code (57 atoms): 1,115 s on 16 vCPUs (Intel Xeon 6975P-C)."]}